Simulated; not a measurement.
{"formula": "AgIrCl6", "space_group": "C2", "property": "refractive index and optical absorption", "method": {"name": "r²SCAN+rVV10 by independent particles, moved to HSE06's gap, without excitons, local fields, phonons or spin–orbit coupling", "program": "dft", "known_error": "In our test on PbTe, whose gap spin–orbit coupling nearly closes, this method falsely made it a solar cell of 28% efficiency."}, "notes": ["Spin–orbit coupling, which is left out, may change the gap and this spectrum.", "The onsets share the error of HSE06's gap. In our one test on a magnet of a 4d or 5d metal HSE06's gap was about 2 eV wider than the measured one, and in 44 magnetic insulators of 3d metals it missed by 0.7 eV on average.", "The remaining notes are on the crystal's structure and ground state.", "Without a U, the gap in r²SCAN+rVV10 of a compound with moments on an open d shell can be several times too narrow.", "With spin–orbit coupling a gap in r²SCAN+rVV10 is usually too narrow, so it needn't be nearer the real one than the gap without.", "The magnetic orders were compared without spin–orbit coupling, which is strong on Ir, and can change which is lowest.", "r²SCAN+rVV10 can choose the wrong magnetic order, or give one to a crystal that really has none."], "caution": "Some of these results are doubtful; see the notes after them.", "values": {"refractive_index_at_long_wavelengths": 3.8, "electronic_permittivity": 14.4, "refractive_index_at_589_nm": 1.92, "refractive_index_at_589_nm_by_polarisation": {"at 3° from a": 1.61, "along b": 2.15, "nearly perpendicular to the ab plane": 2.13}, "birefringence_at_long_wavelengths": 1.091, "birefringence_at_589_nm": 0.542, "abbe_number": null, "onset_of_direct_absorption_at_1_per_μm_eV": 0.93, "onset_above_band_gap_eV": 0.02, "onset_of_direct_absorption_at_10_per_μm_eV": 0.95, "direct_absorption_at_589_nm_per_μm": 21, "efficiency_of_an_ideal_solar_cell_0.5_μm_thick_by_direct_absorption_percent": 29.8}, "structure": {"cell": {"a": 6.274, "b": 10.861, "c": 5.925, "beta": 110.98}, "sites": [["Ag", "2a", 0, 0, 0], ["Ir", "2a", 0, 0.3326, 0], ["Cl", "4c", 0.2328, 0.1819, 0.2438], ["Cl", "4c", 0.2253, 0.3308, 0.7645], ["Cl", "4c", 0.229, 0.4848, 0.2421]], "relaxed_in": "r²SCAN+rVV10", "starting_structure": "a guess, made by putting other elements into another crystal's structure, and relaxing or resizing it with learned potentials"}, "ground_state": {"method": "r²SCAN+rVV10", "program": "dft", "energy_above_hull_meV_per_atom": 0, "magnetic_order": "antiferromagnetic"}, "notes_on_the_results": {"notes": ["Spin–orbit coupling takes much of r²SCAN+rVV10's gap, so this spectrum, which lacks it, may be far from the real one.", "Every transition is moved up by 0.63 eV, which makes the least direct gap 0.93 eV, as in HSE06. That is also its band gap, to within 0.02 eV.", "The transition across r²SCAN+rVV10's least direct gap is weak: its Kane energy 2|p|²/m is 0.07 eV, as a mean over polarisations. No transition at that point up to 3.0 eV higher has a mean Kane energy of 1 eV. But absorption is strong just above that gap, so the transition across the least direct gap doesn't describe the edge.", "The polarisations' onsets lie close together: their spread, from where one reaches 1 per μm to where all do, is 0.01 eV.", "Up to 8 eV, the mean ε₂, smoothed by 0.1 eV, has 7 peaks, of which the lowest in energy and the most prominent are 43 at 1.1 eV, 3.3 at 2.2 eV, 4.5 at 5.5 eV and 4.3 at 6.1 eV.", "Light of 589 nm lies above the direct gap, so the index there is the real part of a complex one, which we haven't tested and which can change fast with the wavelength. The mean index rises by 0.8407 from 656 to 486 nm, for an Abbe number of 1.1, which doesn't count, since the crystal absorbs at or near those wavelengths.", "Sunlight (AM1.5G) offers 52.1 mA/cm² above the band gap of 0.91 eV, of which a film 500 nm thick on a mirror, with no reflection at its front, absorbs 51.7. With only the radiative loss of a perfect absorber with that gap, a film's efficiency would be 29.8%. That is as uncertain as the absorption near the edge.", "The shift exceeds the gap that it corrects, so the strength of the absorption near the edge is uncertain. Where that absorption is strong, the index is uncertain too, even at long wavelengths. In a magnet one shift for all transitions is crude, and those within an ion's own shell, which colour many such crystals, are missing. Local fields would lower the index and the absorption most for light polarised perpendicular to its layers. In our tests on four layered semiconductors, that index less the one within the layers was 0.2 to 0.6 too high, so a large birefringence may be half the real one, and a small one many times too small or of the wrong sign. If p, d or f levels of Ir form a band edge, spin–orbit coupling mixes them, which can brighten a weak or forbidden transition, though not one that parity forbids."]}, "run_times": {"this_property": ["HSE06 single point with band energies, 4 runs (16 atoms, 24 k-points, spin-polarised): from 67 s (bands at 8 k-points) to 5.0 min (bands at 14 k-points) on 16 vCPUs, summing to 9.8 min.", "PBEsol+U single point, 7 runs (16 atoms, 12 k-points, spin-polarised): 9 to 21 s each on 4 vCPUs (Intel Xeon), summing to 1.8 min.", "PBEsol+U search for the lowest filling of the orbitals (16 atoms, 12 k-points, spin-polarised, light settings): 23 s on 4 vCPUs (Intel Xeon).", "r²SCAN+rVV10 single point with independent-particle optics (16 atoms, 320 k-points, 158 bands, k·p interpolation between the k-points, spin-polarised): 2.5 min on 16 vCPUs (AMD EPYC).", "r²SCAN+rVV10 single point with independent-particle optics (16 atoms, 320 k-points, 1 k-point for the optics, 31 empty bands, spin-polarised): 75 s on 16 vCPUs (AMD EPYC).", "Together these used 3.8 vCPU-hours."]}}